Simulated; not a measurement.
{"formula": "K2AgSnBr6", "space_group": "I4/m", "property": "Bader charges", "method": {"name": "r²SCAN+rVV10, with Bader's analysis of the density", "program": "our DFT code", "known_error": "In our tests on over 100 crystals, our DFT code's and VASP's mean charges of an element differed by 0.01 e in the median, and by about 0.3 e at most, in perchlorates, where our DFT code's match a calculation with all the electrons."}, "notes": ["A Bader charge is not an oxidation state: in a salt it's usually smaller, and in an alloy it also counts how the atoms share the space.", "Our own script averages the atoms' charges, and gives any maximum of the density on a bond between two like atoms of a non-metal or metalloid to those atoms.", "Electrons between the atoms, as in an electride, count as an atom's unless the density has a maximum there.", "The values leave out spin–orbit coupling."], "caution": "The crystal's structure or ground state is in some doubt; see the notes after the results.", "structure": {"cell": {"a": 7.559, "c": 11.11}, "sites": [["K", "4d", 0, 0.5, 0.25], ["Ag", "2a", 0, 0, 0], ["Sn", "2b", 0, 0, 0.5], ["Br", "4e", 0, 0, 0.251], ["Br", "8h", 0.1857, 0.3126, 0]], "relaxed_in": "r²SCAN+rVV10", "starting_structure": "a calculated one from the Open Quantum Materials Database"}, "values": {"mean_charges_e": {"K": 0.88, "Ag": 0.56, "Sn": 1.39, "Br": -0.62}, "mean_basin_volumes_Å3": {"K": 24.5, "Ag": 18.5, "Sn": 18.5, "Br": 38.6}}, "ground_state": {"method": "r²SCAN+rVV10", "program": "our DFT code", "energy_above_hull_meV_per_atom": 37, "magnetic_order": "none"}, "notes_on_the_results": {"notes": ["The remaining notes are on the crystal's structure and ground state.", "In our runs, under 1% of the halogen-rich crystals that began from a measured structure were metals without moments. So the real crystal may distort, split its valences or take moments, and have a gap, though HSE06 seldom opened one in such a metal's own structure."]}, "run_times": {"this_property": ["Our DFT code, r²SCAN+rVV10 single point with Bader charges (10 atoms, 300 k-points): 11 s on 16 vCPUs (Intel Xeon)."]}}